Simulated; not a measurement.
{"formula": "CdTe", "space_group": "I4/m", "property": "effective masses", "method": {"name": "r²SCAN+rVV10 without spin–orbit coupling or phonons, as the bare bands' conductivity masses, averaged over each edge's carriers at 300 K", "program": "The DFT code and BoltzTraP2 26.3.1", "known_error": "In our tests against HSE06 with spin–orbit coupling, r²SCAN's mean masses were 8% off for the electrons of 12 semiconductors and 13% off for the holes of nine, which were mostly too light."}, "notes": ["A carrier's mass is the harmonic mean over directions.", "The distance to the next band is the least at one k-point, among the states within 0.1 eV of the edge.", "Spin–orbit coupling on its heavy atoms can change the masses markedly.", "The remaining notes are on the crystal's structure and ground state.", "The gap in r²SCAN+rVV10 is typically 20 to 30% too narrow, by our tests.", "With spin–orbit coupling a gap in r²SCAN+rVV10 is usually too narrow, so it needn't be nearer the real one than the gap without."], "structure": {"cell": {"a": 11.966, "c": 4.562}, "sites": [["Cd", "8h", 0.1246, 0.3067, 0], ["Te", "8h", 0.1043, 0.7297, 0]], "relaxed_in": "r²SCAN+rVV10", "starting_structure": "a calculated one from the Alexandria database"}, "values": {"electron_mass_mₑ": 0.16, "electron_masses_by_direction_mₑ": {"in the ab plane": 0.16, "along c": 0.17}, "electron_density_of_states_mass_mₑ": 0.16, "effective_density_of_conduction_states_at_300_K_per_cm3": 1.6e+18, "conduction_bottom_at": "Γ", "distance_to_the_next_conduction_band_eV": 1.17, "hole_mass_mₑ": 0.51, "hole_masses_by_direction_mₑ": {"in the ab plane": 2.0, "along c": 0.21}, "hole_density_of_states_mass_mₑ": 0.88, "effective_density_of_valence_states_at_300_K_per_cm3": 2.1e+19, "valence_top_at": "Γ", "distance_to_the_next_valence_band_eV": 0.33}, "measured": ["Measured on CdTe (phase not stated): electron mass 0.096 m_e (zone-centre band edge, estimated for 0 K).", "Measured on CdTe (F-43m): electron mass 0.11 m_e (298 K).", "Measured on CdTe (F-43m): electron mass 0.111 m_e.", "Measured on CdTe (zincblende, F-43m): electron mass 0.1 m_e (300 K).", "Measured on CdTe (zincblende, F-43m): electron mass 0.1 m_e.", "Measured on CdTe (F-43m): hole mass 0.72 m_e.", "Measured on CdTe (F-43m): hole mass 0.63 m_e.", "Measured on CdTe (zincblende, F-43m): hole mass 0.66 m_e.", "Measured on CdTe (zincblende, F-43m): hole mass 0.66 m_e (77 K).", "Measured on CdTe (zincblende, F-43m): hole mass 0.75 m_e (300 K).", "Measured on CdTe (zincblende, F-43m): hole mass 0.63 m_e (300 K)."], "ground_state": {"method": "r²SCAN+rVV10", "program": "dft", "energy_above_hull_meV_per_atom": 138, "magnetic_order": "none"}, "notes_on_the_results": {"notes": ["The remaining notes are on the crystal's structure and ground state.", "The crystal lies 138 meV per atom above another structure of this formula, a measured one (COD 9008840) in space group F-43m."]}, "run_times": {"this_property": ["r²SCAN+rVV10 single point with band energies (8 atoms, 45 k-points, bands at 28 k-points): 10 s on 4 vCPUs (AMD EPYC).", "r²SCAN+rVV10 single point with band energies, 5 runs (8 atoms, 45 k-points): from 8 s (bands at 83 k-points) to 15 s (bands at 320 k-points) on 16 vCPUs (AMD EPYC), summing to 58 s.", "BoltzTraP2, band interpolation and Boltzmann transport (8 atoms, 4 bands, 404 irreducible k-points): 10 s on 4 vCPUs (AMD EPYC).", "Together these used 17 vCPU-minutes."]}}